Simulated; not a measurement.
{"material": "bilayer NaNbCl₆", "family": "bilayers of layered halides, oxides and other crystals", "design": {"layer": "NaNbCl6"}, "joint": "bilayer NaNbCl₆", "method": "Two layers in vacuum, at 0 K, with their atoms and lattice relaxed in r²SCAN+rVV10 (PAW, 500 eV, and 700 eV for the lattice). They are also pressed up to 1.2 Å closer and relaxed again, and the lower minimum is kept. Stiffnesses are those between the layers' centres of mass, with each plane of atoms free to move as a whole, and that for shear is the mean of two directions. The parted layers keep the joint's lattice. Where a crystal has two unlike gaps that alternate, only one is calculated. Band gaps are found on a k-mesh, where any spin–orbit shift is r²SCAN's, and any shift to HSE06 is interpolated from a mesh that may be coarser. Energies and forces have no spin–orbit coupling or dipole correction. No other stacking, magnetic order or charge-density wave is sought.", "check_against_measurements": {"summary": "The gap was compared with those of 43 bulk crystals (Crystallography Open Database), 36 of them with halogens outermost. On the 40 that gave a value it was 0.02 Å too wide on average, and 0.11 Å off in a change between two of them, against 1.0 Å for predicting none. Only three had gaps under 2 Å, which came out about 0.16 Å too narrow, and without them the error is 0.09 Å against 0.46. All but one had at most 8 atoms in a layer's cell, as only half of the list does. The comparison leaves out hydroxides, which are unchecked, and five layers with pnictogens outermost that had been compared earlier, one of which was 1.1 Å wider than its bulk crystal. The stiffnesses were compared with 13 crystals' each, nearly all from a bulk crystal's elastic constants or vibrations, which needn't be a bilayer's. A change in the shear stiffness was off by a factor of 2.3, against 2.7 for predicting none, and one in the normal stiffness by a factor of 2.6, which is no better than predicting none. Without that same pnictogen the factors are 1.5 and 1.9. The work of separation is unchecked.", "properties": {"gap between the layers": {"bar": "met", "least_change_taken_as_resolved": "0.35 Å"}}, "failed": {"normal stiffness": "an error in a change of 0.96 in the logarithm, against a bar of 0.25 and 0.88 for predicting no change"}}, "start": "The layers began as they lie in a library's structure of the crystal, in space group 14, which a learned potential had relaxed. Their gap began at 0.44 Å. Once relaxed, they were pressed 1.2 Å closer and relaxed again, which led to the same energy, within 0.002 J/m².", "spins": "The calculation has no spin polarisation, since parallel spins didn't lower the energy of one layer, as it began, by over 5 meV a cell.", "k_mesh": [9, 8], "values": {"normal_stiffness_GPa_per_nm": 32.0, "breathing_mode_per_cm": 25.3, "breathing_mode_share_of_rigid_motion": 0.85, "shear_stiffness_GPa_per_nm": 15.2, "shear_modes_per_cm": [16.0, 19.3], "gap_between_outermost_nuclei_angstrom": 0.113, "nearest_atoms": "Cl–Cl", "nearest_distance_angstrom": 3.53, "work_of_separation_J_per_m2": 0.227, "rigid_pull_angstrom_and_J_per_m2": [[-0.362, 0.0449], [-0.182, 0.0093], [-0.002, 0.0], [0.178, 0.0061], [0.358, 0.0203], [0.538, 0.0383], [0.718, 0.0574], [0.898, 0.076], [1.078, 0.0933]], "one_layer_as_it_lies_in_the_joint": {"method": "HSE06 plus r²SCAN's spin–orbit shift", "band_gap_eV": 3.44}, "bilayer": {"method": "HSE06 plus r²SCAN's spin–orbit shift", "band_gap_eV": 3.41}}, "structure_before_relaxing": {"lattice_angstrom": [[6.6703, 0.0, 0.0], [0.0, 7.1144, 0.0], [0.0, 0.0, 34.56]], "symbols": ["Na", "Cl", "Na", "Nb", "Cl", "Cl", "Cl", "Nb", "Cl", "Cl", "Cl", "Cl", "Cl", "Cl", "Cl", "Cl", "Na", "Cl", "Cl", "Nb", "Cl", "Na", "Cl", "Cl", "Cl", "Nb", "Cl", "Cl", "Cl", "Cl", "Cl", "Cl"], "positions_angstrom": [[5.055, 1.324, 12.212], [6.331, 5.906, 12.671], [2.28, 4.881, 12.425], [5.446, 5.582, 14.993], [3.505, 6.827, 14.143], [3.83, 3.27, 10.494], [3.053, 0.041, 10.515], [1.889, 2.025, 9.644], [0.031, 0.702, 9.199], [4.282, 3.598, 14.122], [6.449, 0.485, 15.558], [1.004, 2.349, 11.965], [0.886, 4.043, 9.079], [0.633, 4.259, 15.438], [4.474, 5.309, 17.058], [2.861, 1.752, 7.579], [2.501, 5.791, 22.348], [4.503, 7.073, 24.045], [0.855, 6.412, 25.361], [5.667, 5.089, 24.916], [3.726, 3.844, 24.066], [5.276, 2.233, 22.135], [1.108, 6.629, 19.002], [3.275, 3.516, 20.438], [6.552, 4.765, 22.595], [2.11, 1.532, 19.567], [1.225, 1.208, 21.889], [4.052, 0.287, 20.417], [4.695, 5.363, 26.981], [6.67, 3.072, 25.481], [0.253, 2.855, 19.122], [3.083, 1.806, 17.502]], "layer": [0, 0, 0, 0, 0, 0, 0, 0, 0, 0, 0, 0, 0, 0, 0, 0, 1, 1, 1, 1, 1, 1, 1, 1, 1, 1, 1, 1, 1, 1, 1, 1]}, "structure": {"lattice_angstrom": [[6.3371, 0.0044, 0.0], [0.0047, 6.7783, 0.0], [0.0, 0.0, 34.56]], "symbols": ["Na", "Cl", "Na", "Nb", "Cl", "Cl", "Cl", "Nb", "Cl", "Cl", "Cl", "Cl", "Cl", "Cl", "Cl", "Cl", "Na", "Cl", "Cl", "Nb", "Cl", "Na", "Cl", "Cl", "Cl", "Nb", "Cl", "Cl", "Cl", "Cl", "Cl", "Cl"], "positions_angstrom": [[4.767, 1.285, 12.5], [5.932, 5.555, 12.807], [2.202, 4.671, 12.677], [5.194, 5.337, 15.166], [3.227, 6.563, 14.397], [3.716, 3.174, 10.763], [2.908, -0.062, 10.786], [1.743, 1.938, 10.048], [-0.164, 0.694, 9.674], [4.06, 3.332, 14.384], [6.179, 0.588, 15.627], [1.057, 2.15, 12.423], [0.715, 3.954, 9.62], [0.762, 4.11, 15.605], [4.261, 5.062, 17.224], [2.603, 1.678, 7.951], [2.417, 5.499, 22.062], [4.276, 6.846, 23.776], [1.011, 6.085, 24.888], [5.441, 4.845, 24.514], [3.467, 3.609, 23.799], [4.981, 2.113, 21.885], [1.005, 6.195, 18.935], [3.123, 3.451, 20.178], [6.126, 4.633, 22.139], [1.989, 1.446, 19.396], [1.251, 1.228, 21.755], [3.956, 0.221, 20.165], [4.581, 5.106, 26.611], [6.469, 2.829, 24.942], [0.084, 2.669, 18.957], [2.922, 1.722, 17.338]], "layer": [0, 0, 0, 0, 0, 0, 0, 0, 0, 0, 0, 0, 0, 0, 0, 0, 1, 1, 1, 1, 1, 1, 1, 1, 1, 1, 1, 1, 1, 1, 1, 1]}, "run_times": ["r²SCAN+rVV10 single points, 2 runs (16 atoms): 23 to 167 s each on 16 vCPUs (AMD EPYC).", "r²SCAN+rVV10 relaxation of the lattice in the DFT code, 2 runs (32 atoms): 774 to 895 s each on 16 vCPUs (AMD EPYC).", "r²SCAN+rVV10 relaxation, 3 runs (16 to 32 atoms): 103 to 355 s each on 16 vCPUs (AMD EPYC, Intel Xeon).", "r²SCAN+rVV10 single points, 27 runs (32 atoms): 85 to 1,673 s each on 16 vCPUs (AMD EPYC, Intel Xeon).", "r²SCAN+rVV10 band edges, 4 runs (16 to 32 atoms): 18 to 116 s each on 16 vCPUs (AMD EPYC, Intel Xeon).", "r²SCAN spin–orbit band edges, 2 runs (16 to 32 atoms): 179 to 356 s each on 60 vCPUs (AMD EPYC).", "HSE06 band edges, 2 runs (16 to 32 atoms): 111 to 1,638 s each on 16 vCPUs (Intel Xeon)."]}